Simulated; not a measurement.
{"formula": "SnO2", "space_group": "I4_1/amd", "property": "effective masses", "method": {"name": "r²SCAN without spin–orbit coupling or phonons, as the bare bands' conductivity masses, averaged over each edge's carriers at 300 K", "program": "The DFT code and BoltzTraP2 26.3.1", "known_error": "We have no test on bands as narrow as its holes', whose masses depend strongly on the functional, and whose real carriers often hop as small polarons, while in our tests the electrons' masses of 12 semiconductors were 8% off HSE06's."}, "notes": ["A carrier's mass is the harmonic mean over directions.", "The distance to the next band is the least at one k-point, among the states within 0.1 eV of the edge.", "Coordinates of k are in the reciprocal axes of the conventional cell.", "The remaining notes are on the crystal's structure and ground state.", "The gap of an oxide of Zn, Cd, In or tetravalent Sn in r²SCAN is often half the real one."], "values": {"electron_mass_mₑ": 0.25, "electron_masses_by_direction_mₑ": {"in the ab plane": 0.26, "along c": 0.24}, "electron_density_of_states_mass_mₑ": 0.25, "effective_density_of_conduction_states_at_300_K_per_cm3": 3.1e+18, "conduction_bottom_at": "Γ", "distance_to_the_next_conduction_band_eV": 3.93, "hole_mass_mₑ": 4.0, "hole_masses_by_direction_mₑ": {"in the ab plane": 3.1, "along c": 9.8}, "hole_density_of_states_mass_mₑ": 12, "effective_density_of_valence_states_at_300_K_per_cm3": 1e+21, "valence_top_at": "zone-boundary point k = (0.5, 0.5, 0.5)", "distance_to_the_next_valence_band_eV": 0.0}, "measured": ["Measured on SnO2 (P42/mnm): electron mass 0.3 m_e (density-of-states).", "Measured on SnO2 (P42/mnm): electron mass 0.299 m_e (in the basal plane, submillimetre cyclotron resonance).", "Measured on SnO2 (P42/mnm): electron mass 0.234 m_e (along c, submillimetre cyclotron resonance).", "Measured on SnO2 (P42/mnm): electron mass 0.23 m_e (along c, directional mass).", "Measured on SnO2 (rutile, P42/mnm): electron mass 0.24 m_e.", "Measured on SnO2 (P42/mnm): electron mass 0.3 m_e (in the basal plane, directional mass).", "Measured on SnO2 (rutile, P42/mnm): electron mass 0.234 m_e (single crystal, 7e+15 carriers per cm³, along c)."], "structure": {"origin_choice": 2, "cell": {"a": 3.999, "c": 10.202}, "sites": [["Sn", "4a", 0, 0.75, 0.125], ["O", "8e", 0, 0.25, 0.0787]], "relaxed_in": "r²SCAN", "starting_structure": "a calculated one from the Alexandria database"}, "ground_state": {"method": "r²SCAN", "program": "dft", "energy_above_hull_meV_per_atom": 86, "magnetic_order": "none"}, "notes_on_the_results": {"notes": ["Two bands meet at the valence top, to within 5 meV.", "The remaining notes are on the crystal's structure and ground state.", "The crystal lies 86 meV per atom above another structure of this formula, one from the Materials Project in space group P4_2/mnm."]}, "run_times": {"this_property": ["r²SCAN single point with band energies, 7 runs (6 atoms, 128 k-points): from 4 s (bands at 21 k-points) to 15 s (bands at 320 k-points) on 4 vCPUs (AMD EPYC), summing to 63 s.", "BoltzTraP2, band interpolation and Boltzmann transport (6 atoms, 5 bands, 587 irreducible k-points): 50 s on 4 vCPUs (Intel Xeon).", "Together these used 7.5 vCPU-minutes."]}}